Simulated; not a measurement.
{"formula": "Fr2CoCl6", "space_group": "Fm-3m", "property": "Bader charges", "method": {"name": "r²SCAN+U+rVV10 (U = 2.3 eV on Co), with Bader's analysis of the density", "program": "our DFT code", "known_error": "In our tests on over 100 crystals, our DFT code's and VASP's mean charges of an element differed by 0.01 e in the median, and by about 0.3 e at most, in perchlorates, where our DFT code's match a calculation with all the electrons."}, "notes": ["A Bader charge is not an oxidation state: in a salt it's usually smaller, and in an alloy it also counts how the atoms share the space.", "Our own script averages the atoms' charges, and gives any maximum of the density on a bond between two like atoms of a non-metal or metalloid to those atoms.", "The values leave out spin–orbit coupling.", "The remaining notes are on the crystal's structure and ground state.", "Nearly all the compounds of Fr from which the hull is built are copies of like elements' compounds, so a missing competing phase is likelier than usual.", "In our tests on five chlorides and bromides, the gap in r²SCAN with a U was up to 1.5 eV too narrow.", "r²SCAN+U+rVV10 can choose the wrong magnetic order, or give one to a crystal that really has none."], "caution": "The crystal's structure or ground state is in some doubt; see the notes after the results.", "structure": {"cell": {"a": 10.242}, "sites": [["Fr", "8c", 0.25, 0.25, 0.25], ["Co", "4a", 0, 0, 0], ["Cl", "24e", 0.2213, 0, 0]], "relaxed_in": "r²SCAN+U+rVV10 (U = 2.3 eV on Co)", "starting_structure": "a guess, made by putting other elements into another crystal's structure, with its cell estimated from like compounds, by learned potentials and a fit to DFT's volumes"}, "values": {"mean_charges_e": {"Fr": 0.89, "Co": 1.31, "Cl": -0.51}, "mean_basin_volumes_Å3": {"Fr": 38.8, "Co": 8.5, "Cl": 29.8}}, "ground_state": {"method": "r²SCAN+U+rVV10", "program": "our DFT code", "energy_above_hull_meV_per_atom": 71, "magnetic_order": "antiferromagnetic", "kind_of_order_is_decided_in_this_method": false}, "notes_on_the_results": {"notes": ["The remaining notes are on the crystal's structure and ground state.", "The magnetic order is undecided, since the lowest states are too close to rank with confidence.", "The gap depends on the order: in r²SCAN+U+rVV10 and on the same k-points, another state, with a net moment of 1.0 μB per formula unit, has a gap that is 0.20 eV narrower."]}, "run_times": {"this_property": ["Our DFT code, r²SCAN+U+rVV10 single point with Bader charges (18 atoms, 196 k-points, spin-polarised): 62 s on 16 vCPUs (Intel Xeon)."]}}